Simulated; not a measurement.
{"formula": "Cs2UNp2S6", "space_group": "C2/m", "property": "Bader charges", "method": {"name": "r²SCAN+rVV10, with Bader's analysis of the density", "program": "our DFT code", "known_error": "In our tests on over 100 crystals, our DFT code's and VASP's mean charges of an element differed by 0.01 e in the median, and by about 0.3 e at most, in perchlorates, where our DFT code's match a calculation with all the electrons."}, "notes": ["A Bader charge is not an oxidation state: in a salt it's usually smaller, and in an alloy it also counts how the atoms share the space.", "Our own script averages the atoms' charges, and gives any maximum of the density on a bond between two like atoms of a non-metal or metalloid to those atoms.", "The values leave out spin–orbit coupling.", "The remaining notes are on the crystal's structure and ground state.", "A partly filled 5f shell has several states in r²SCAN, and a calculation can end in one that is up to 0.1 eV per atom above the lowest, with another gap and another ranking of the magnetic orders.", "The ground state's moments on uranium and neptunium are the spins alone, without the orbital moments that spin–orbit coupling brings. The real moments on uranium and neptunium, and their order, may be quite different, or they may vanish.", "r²SCAN puts the filled 5f levels of uranium and neptunium too high and the empty ones too low, so the real gap may be much wider than r²SCAN's.", "r²SCAN+rVV10 can choose the wrong magnetic order, or give one to a crystal that really has none."], "caution": "The crystal's structure or ground state is in some doubt; see the notes after the results.", "values": {"mean_charges_e": {"Cs": 0.81, "U": 2.08, "Np": 1.9, "S": -1.25}, "mean_basin_volumes_Å3": {"Cs": 38.0, "U": 20.1, "Np": 21.1, "S": 33.0}}, "structure": {"cell": {"a": 7.111, "b": 12.307, "c": 8.484, "beta": 106.33}, "sites": [["Cs", "4g", 0, 0.1683, 0], ["U", "2c", 0, 0, 0.5], ["Np", "4h", 0, 0.3337, 0.5], ["S", "4i", 0.2635, 0, 0.3209], ["S", "8j", 0.223, 0.1642, 0.6795]], "relaxed_in": "r²SCAN+rVV10", "starting_structure": "a calculated one from the Alexandria database"}, "ground_state": {"method": "r²SCAN+rVV10", "program": "our DFT code", "energy_above_hull_meV_per_atom": 2, "magnetic_order": "ferromagnetic", "kind_of_order_is_decided_in_this_method": false}, "notes_on_the_results": {"notes": ["The basins leave out 6% of the cell, where the density is under 0.001 electrons per bohr³.", "The remaining notes are on the crystal's structure and ground state.", "The magnetic order is undecided, since an order that lay near or below parallel spins in rougher runs has no final run on this structure.", "A distortion to a lower symmetry strains the crystal by up to 0.2% and shifts atoms by up to 0.01 Å, which is averaged out in the structure that is given."]}, "run_times": {"this_property": ["Our DFT code, r²SCAN+rVV10 single point with Bader charges (22 atoms, 64 k-points, spin-polarised): 53 min on 16 vCPUs (Intel Xeon)."]}}